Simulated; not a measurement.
{"formula": "Sr3C3Te", "space_group": "P-6m2", "property": "spin–orbit splittings at the band edges", "method": {"name": "r²SCAN with spin–orbit coupling", "program": "dft", "known_error": "In our tests on 11 semiconductors with no atom heavier than tellurium, r²SCAN's split-off energies were typically 5% under the measured ones (in Carrier and Wei, arXiv:cond-mat/0403409), while its gaps are usually too narrow, and its spin splittings have had only one test against measurement (Sakano et al., arXiv:1205.3005)."}, "notes": ["The bands, and so the gap, were made self-consistent with spin–orbit coupling, with no atom moved.", "The remaining notes are on the crystal's structure and ground state.", "The gap in r²SCAN is typically 20 to 30% too narrow, by our tests.", "With spin–orbit coupling a gap in r²SCAN is usually too narrow, so it needn't be nearer the real one than the gap without."], "values": {"r²SCAN_gap_without_the_coupling_eV": 1.31, "r²SCAN_gap_with_the_coupling_eV": 1.2, "valence_top_at": "A", "conduction_bottom_at": "M", "valence_spin_splitting_meV": 0, "valence_spin_splitting_coefficient_α_eV_Å": "under 0.05", "conduction_spin_splitting_meV": 0, "conduction_spin_splitting_coefficient_α_eV_Å": 0.05}, "structure": {"cell": {"a": 4.425, "c": 10.023}, "sites": [["Sr", "1a", 0, 0, 0], ["Sr", "2h", "1/3", "2/3", 0.2923], ["C", "1e", "2/3", "1/3", 0], ["C", "2i", "2/3", "1/3", 0.1332], ["Te", "1b", 0, 0, 0.5]], "relaxed_in": "r²SCAN", "starting_structure": "a calculated one from the Open Quantum Materials Database"}, "ground_state": {"method": "r²SCAN", "program": "dft", "energy_above_hull_meV_per_atom": 87, "magnetic_order": "none"}, "notes_on_the_results": {"notes": ["Without the coupling, neither edge is a threefold level that lies clear of the other bands, so no split-off energy is given.", "Spins at the valence edge: the band's two branches lie within 1 meV of each other. Near A they have no splitting that is linear in k, or one with a coefficient under 0.05 eV Å.", "Spins at the conduction edge: the band's two branches lie within 1 meV of each other. Near M they part by 2αk, with a linear coefficient α of 0.05 eV Å along [0 1 0], under 0.05 along [0 0 1], and next to nothing at right angles to both. The spins turn the opposite way to k as k goes round the point, in Dresselhaus's pattern. Their component along any one axis makes up at most 60% of their squared length, with each direction of k weighted by its splitting squared. Rashba's pattern makes up 1% of the spins' squared length, with the same weights."]}, "run_times": {"this_property": ["r²SCAN+SOC single point with band energies (7 atoms, 75 k-points, with a search for the band edges over many further k-points): 13 s on 16 vCPUs (AMD EPYC)."]}}